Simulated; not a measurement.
{"formula": "Cs2RbGaBr4", "space_group": "Imma", "property": "spin–orbit splittings at the band edges", "method": {"name": "r²SCAN with spin–orbit coupling", "program": "dft", "known_error": "In our tests on 11 semiconductors with no atom heavier than tellurium, r²SCAN's split-off energies were typically 5% under the measured ones (in Carrier and Wei, arXiv:cond-mat/0403409), while its gaps are usually too narrow, and its spin splittings have had only one test against measurement (Sakano et al., arXiv:1205.3005)."}, "notes": ["The bands, and so the gap, were made self-consistent with spin–orbit coupling, with no atom moved.", "The crystal has an inversion, which with time reversal keeps every level twofold, so no band's spins are split.", "Coordinates of k are in the reciprocal axes of the conventional cell.", "The remaining notes are on the crystal's structure and ground state.", "The gap of a halide in r²SCAN+rVV10 is typically 25 to 35% too narrow, by our tests."], "structure": {"cell": {"a": 9.696, "b": 9.755, "c": 13.728}, "sites": [["Cs", "4a", 0, 0, 0], ["Cs", "4c", 0.25, 0.25, 0.25], ["Rb", "4d", 0.25, 0.25, 0.75], ["Ga", "4b", 0, 0, 0.5], ["Br", "8h", 0, 0.0111, 0.7345], ["Br", "8i", 0.2236, 0.25, 0.5053]], "relaxed_in": "r²SCAN+rVV10", "starting_structure": "a calculated one from the Alexandria database"}, "values": {"r²SCAN_gap_without_the_coupling_eV": 3.64, "r²SCAN_gap_with_the_coupling_eV": 3.62, "valence_top_at": "zone-boundary point k = (0.5, 0, 0.5)", "conduction_bottom_at": "zone-boundary point k = (0.5, 0, 0.5)", "valence_spin_splitting_meV": 0, "valence_spin_splitting_coefficient_α_eV_Å": 0, "conduction_spin_splitting_meV": 0, "conduction_spin_splitting_coefficient_α_eV_Å": 0}, "ground_state": {"method": "r²SCAN+rVV10", "program": "dft", "energy_above_hull_meV_per_atom": 117, "magnetic_order": "none"}, "notes_on_the_results": {"notes": ["Without the coupling, neither edge is a threefold level that lies clear of the other bands, so no split-off energy is given."]}, "run_times": {"this_property": ["r²SCAN single point, 2 runs (16 atoms): 11 s (16 k-points) and 19 s (72 k-points) on 4 vCPUs (Intel Xeon).", "r²SCAN single point with band energies, 2 runs (16 atoms, 16 k-points): 5 s (bands at 23 k-points) and 16 s (bands at 48 k-points) on 16 vCPUs.", "r²SCAN single point with band energies, 2 runs (16 atoms, 16 k-points, bands at 15 k-points): 19 to 24 s each on 4 vCPUs (Intel Xeon).", "r²SCAN+SOC single point with band energies (16 atoms, 16 k-points, with a search for the band edges over many further k-points): 25 s on 16 vCPUs (Intel Xeon).", "Together these used 17 vCPU-minutes."]}}